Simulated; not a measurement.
{"formula": "Mg3MoPd12", "space_group": "P4/mmm", "property": "optical response and colour of a metal", "method": {"name": "r²SCAN", "program": "dft", "known_error": "In our tests on 21 metals, its reflectance near 633 nm missed the measured one by 4 percentage points in the median, but by 19 to 28 in copper, TiN and AuAl₂, and in an earlier test by 38 in VN."}, "notes": ["The spectrum is that of independent particles, without local fields or spin–orbit coupling. The free electrons' damping isn't calculated, but taken as 0.1 eV. The transitions between bands are smeared by 0.1 eV, and their lifetimes, which would smooth peaks and dips, are left out.", "A reflectance is a flat surface's at normal incidence, and the colour is that of its mirror reflection in daylight. They and ε are means over polarisations. The film is free-standing and has that mean ε, and the sunlight is AM1.5G. The sphere is far smaller than the wavelength, and a value for a range is a mean over photon energy. The dip is the lowest clear local minimum from 390 to 750 nm, and its place is only rough.", "The lowest plasmon is taken as the first energy at which ε₁ rises through zero with an ε₂ under 2, or under 5 if that zero is sharp."], "values": {"unscreened_plasma_energy_of_free_electrons_eV": 3.36, "least_unscreened_plasma_energy_over_polarisations_eV": 2.47, "polarisation_of_plasmon_and_onset": "across c", "lowest_plasmon_eV": null, "interband_onset_eV": null, "reflectance_percent": {"450 nm": 61, "550 nm": 59, "633 nm": 64, "650 nm": 65}, "permittivity_at_633_nm": {"ε1": -8.5, "ε2": 21}, "dip_in_reflectance": {"wavelength_nm": 570, "reflectance_percent": 58}, "interband_ε2": {"0.5 eV": 103, "0.75 eV": 81, "1 eV": 56, "1.25 eV": 41, "1.5 eV": 35, "2 eV": 20, "3 eV": 15, "5 eV": 5.3}, "plasmonic_quality_−ε1/ε2_at_633_nm": 0.4, "colour_CIELAB": {"L*": 82, "a*": 2, "b*": -1, "C*": 2}, "sunlight_absorbed_by_an_opaque_piece_percent": 34, "daylight_through_a_10_nm_film_percent": 20, "width_of_hyperbolic_range_eV": 0.0, "absorption_of_a_small_sphere_in_water_um2_per_um3": {"400 to 700 nm": 13, "700 to 1350 nm": 3.6}, "mean_interband_ε2_from_800_to_2500_nm": 61}, "structure": {"cell": {"a": 3.906, "c": 15.831}, "sites": [["Mg", "1a", 0, 0, 0], ["Mg", "2g", 0, 0, 0.2489], ["Mo", "1b", 0, 0, 0.5], ["Pd", "1c", 0.5, 0.5, 0], ["Pd", "1d", 0.5, 0.5, 0.5], ["Pd", "2h", 0.5, 0.5, 0.2533], ["Pd", "4i", 0, 0.5, 0.1258], ["Pd", "4i", 0, 0.5, 0.3807]], "relaxed_in": "r²SCAN", "starting_structure": "a calculated one from the Alexandria database"}, "ground_state": {"method": "r²SCAN", "program": "dft", "energy_above_hull_meV_per_atom": 13, "magnetic_order": "none"}, "notes_on_the_results": {"notes": ["The free electrons' plasma energy is 3.36 eV (3.7 across c and 2.5 along c). The plasmon is given for light polarised across c, where the crystal conducts best. That polarisation's ε₁ first rises through zero at 8.02 eV, but with an ε₂ of 2.0 that is too damped to count as a plasmon. With such a loss a zero counts only if its width is under a fifth of its energy, and this one's width is 3.87 eV. That polarisation has no plasmon up to 24 eV.", "For light polarised across c, the ε₂ of the transitions between bands is already over 1 at 0.3 eV, the lowest energy that is looked at, so no onset is given.", "The absorption of a small sphere of it in water has no strong, clear peak between 0.5 and 5 eV, but rises to 101 μm² per μm³ by 5 eV. The sphere's plasmon needs ε₁ near −3.5 and a small ε₂.", "From 0.32 eV to 0.67 eV, ε₁ is negative for one polarisation and positive for another, and that is the widest of several such stretches. But to count as hyperbolic it has to be larger in size than ε₂ in both, and no such range is 0.05 eV wide. Within that stretch it comes nearest at 0.39 eV, where ε is −23 + 133i across c and 18 + 110i along c."]}, "run_times": {"this_property": ["r²SCAN single point with independent-particle optics (16 atoms, 256 k-points, 128-point k-mesh for the optics, 271 bands, k·p interpolation between the k-points): 5.6 min on 4 vCPUs (Intel Xeon)."]}}